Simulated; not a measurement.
{"formula": "Sc6Ir5Ga", "space_group": "Immm", "property": "Mössbauer parameters", "of": {"nucleus": "193Ir"}, "method": {"name": "r²SCAN", "program": "dft", "known_error": "These runs use's own PAW data, which differ from the ground state's."}, "notes": ["Spin–orbit coupling is left out, which can move the gradients at and beside Ir. In our tests it moved some heavy elements' by next to nothing, and Bi's in Bi₂Se₃ by over half."], "caution": "Some of these results are doubtful; see the notes after them.", "values": {"sites": {"Ir1": {"isomer_shift_mm_per_s": 1.44, "quadrupole_splitting_mm_per_s": 0.27, "Vzz_1e21_V_per_m2": 1.72, "asymmetry": 0.25, "Vzz_axis": "along a"}, "Ir2": {"isomer_shift_mm_per_s": 1.15, "quadrupole_splitting_mm_per_s": -0.04, "Vzz_1e21_V_per_m2": -0.27, "asymmetry": 0.57, "Vzz_axis": "along c"}, "Ir3": {"isomer_shift_mm_per_s": 1.38, "quadrupole_splitting_mm_per_s": 0.3, "Vzz_1e21_V_per_m2": 1.97, "asymmetry": 0.09, "Vzz_axis": "along b"}}, "mean_isomer_shift_mm_per_s": 1.3}, "structure": {"cell": {"a": 4.584, "b": 6.412, "c": 13.777}, "sites": [["Sc", "4g", 0, 0.2452, 0], ["Sc", "8l", 0, 0.2522, 0.3313], ["Ir", "2b", 0, 0.5, 0.5], ["Ir", "4i", 0, 0, 0.1665], ["Ir", "4j", 0.5, 0, 0.3344], ["Ga", "2c", 0.5, 0.5, 0]], "relaxed_in": "r²SCAN", "starting_structure": "a calculated one from the Alexandria database"}, "ground_state": {"method": "r²SCAN", "program": "dft", "energy_above_hull_meV_per_atom": 13, "magnetic_order": "none"}, "notes_on_the_results": {"notes": ["The parameters are for atoms at rest. Velocities are for the γ ray of 73 keV. The splitting has the sign of eQVzz, for the ground level's tabulated quadrupole moment Q of +751 mb (Stone, IAEA, INDC(NDS)-0833, 2021). A site's number counts its element's sites in the structure's order.", "At Ir3, a coarser mesh of k-points changes the quadrupole splitting by 0.02 mm/s.", "By Löwdin's projections in the DFT code, Ir1's d orbitals hold 8.08 electrons, and dxy + dx²−y² − (dxz + dyz)/2 − dz² is +0.01, with z along the axis of Vzz; Ir2's d orbitals hold 8.11 electrons, and dxy + dx²−y² − (dxz + dyz)/2 − dz² is 0.00, with z along the axis of Vzz; Ir3's d orbitals hold 8.08 electrons, and dxy + dx²−y² − (dxz + dyz)/2 − dz² is +0.03, with z along the axis of Vzz. These counts move charge from anions to cations, so they compare only between sites with like neighbours, and to about 0.03 electron. A positive imbalance makes Vzz more positive, but uneven p orbitals, which aren't counted, often outweigh it.", "The isomer shift is against Ir metal, from the density at the nucleus by a straight line that is fitted to the measured shifts of 7 sites. So few sites make the known error itself unsure, and five of them are complex ions, which we calculated in salts of our own choice."]}, "run_times": {"this_property": ["r²SCAN single point with electric field gradients (12 atoms, 960 k-points): 61 s on 4 vCPUs (Intel Xeon).", "r²SCAN single point with electric field gradients on a coarser k-mesh as a check (12 atoms, 480 k-points): 26 s on 4 vCPUs (Intel Xeon).", "r²SCAN single point (12 atoms, 480 k-points): 13 s on 16 vCPUs (AMD EPYC).", "Together these used 9.3 vCPU-minutes."]}}